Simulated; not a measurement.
{"material": "amorphous Cu₇₅Y₂₅", "nominal_atomic_percent": {"Cu": 75.0, "Y": 25.0}, "how_its_cells_were_made": "The learned potential PET-MAD-S 1.6 cooled 6 melts of about 100 atoms (starting temperature 1600 to 1700 K) at 12 to 13 K/ps, with its pressure corrected to DFT's, to 45% of their starting temperature, and then to 300 K in a few ps. VASP, in r²SCAN at one k-point, without spin, then relaxed each glass's atoms and volume at 0 K. So fast a quench leaves more disorder than a real glass has, and the composition may really crystallise or unmix.", "cell": "Number 4 of 6. One cell's values scatter about the glass's.", "atoms_in_the_cell": {"Cu": 75, "Y": 25}, "structure": {"method": "A learned potential's quench, relaxed in r²SCAN by VASP.", "cubic_cell_side_angstrom": 11.785, "positions_angstrom": {"Cu": [[6.65, 2.26, 2.37], [9.79, 0.34, 0.14], [3.56, 6.07, 10.85], [10.53, 1.03, 8.77], [5.0, 6.32, 5.95], [9.84, 7.85, 8.33], [1.11, 1.8, 8.51], [6.4, 0.19, 6.68], [4.02, 10.44, 8.94], [0.06, 11.72, 1.83], [6.56, 5.75, 10.96], [1.11, 9.68, 2.88], [11.02, 10.97, 4.13], [7.21, 9.92, 5.72], [5.02, 4.17, 7.29], [10.83, 8.03, 10.67], [0.47, 11.23, 9.11], [0.82, 8.6, 0.55], [3.41, 7.62, 4.61], [11.42, 7.87, 3.36], [4.64, 6.01, 3.22], [2.12, 3.81, 2.64], [6.98, 5.7, 1.82], [11.77, 10.57, 11.34], [0.19, 0.42, 6.66], [3.39, 10.1, 4.03], [8.68, 5.77, 4.73], [8.39, 10.55, 3.75], [2.59, 6.99, 6.92], [3.67, 2.14, 11.01], [2.19, 4.09, 11.66], [4.95, 2.11, 5.68], [7.34, 10.08, 11.3], [9.11, 6.8, 2.57], [10.04, 3.07, 0.84], [8.23, 7.91, 10.11], [2.82, 2.0, 6.79], [7.64, 3.71, 0.43], [11.12, 6.83, 1.24], [0.71, 2.93, 6.29], [7.5, 7.77, 0.63], [7.18, 2.91, 7.02], [8.65, 4.18, 2.64], [5.5, 9.7, 1.07], [2.58, 1.87, 1.42], [2.58, 0.2, 10.05], [2.33, 11.5, 7.66], [3.96, 8.54, 2.45], [7.39, 11.2, 1.58], [5.11, 7.0, 0.96], [0.58, 5.27, 6.69], [1.1, 6.86, 4.96], [7.33, 3.64, 9.56], [4.9, 0.97, 1.2], [0.87, 6.22, 11.08], [11.58, 4.06, 10.31], [10.07, 5.99, 6.66], [3.2, 8.24, 0.11], [9.46, 2.53, 10.39], [4.97, 4.2, 9.86], [4.95, 11.31, 10.94], [0.14, 7.59, 7.14], [9.04, 3.25, 5.09], [11.36, 6.04, 8.92], [11.08, 9.91, 7.43], [6.54, 10.92, 8.95], [0.15, 4.5, 1.06], [11.12, 1.8, 4.76], [7.25, 1.66, 4.85], [7.62, 8.93, 7.86], [3.93, 11.65, 5.96], [4.41, 6.31, 8.4], [0.19, 2.34, 2.34], [8.04, 1.29, 8.62], [4.28, 2.46, 3.29]], "Y": [[6.44, 4.3, 4.5], [1.4, 9.61, 5.73], [4.82, 9.06, 6.74], [7.35, 6.08, 7.78], [2.04, 6.52, 2.05], [3.0, 4.44, 5.19], [1.71, 8.63, 9.42], [4.92, 1.55, 8.55], [2.79, 10.85, 0.96], [11.19, 4.74, 3.89], [9.27, 1.29, 2.76], [9.39, 10.44, 9.56], [2.25, 4.42, 8.81], [1.92, 0.89, 4.1], [10.1, 3.48, 7.77], [5.63, 11.6, 3.71], [9.41, 5.59, 11.25], [9.6, 8.45, 5.4], [6.6, 8.02, 3.49], [0.45, 1.64, 11.31], [4.77, 4.05, 1.0], [5.44, 8.32, 10.18], [9.23, 0.19, 6.21], [7.1, 1.24, 11.24], [9.8, 9.49, 1.46]]}}, "density": {"method": "The volume that VASP's r²SCAN gave after the learned potential's quench.", "known_error": "Against 31 measured amorphous metals it was 3% high on average, and its root-mean-square error in a change was 9%.", "g_per_cm3": 7.09}, "resistivity": {"method": "Calculated by the Kubo–Greenwood formula, in r²SCAN without spin, by our plane-wave PAW DFT code, at 500 eV on a shifted 3×3×3 mesh. The formula's delta function is broadened to a half-width of 0.1 eV at 1/e of its height. The conductivity is averaged over the axes. The structure is VASP's relaxed one, with no thermal motion, so the temperature enters only by the Fermi function. Spin–orbit coupling, localisation beyond the cell, and a real sample's impurities, voids and surfaces are left out.", "known_error": "It narrowly missed our bar on 93 measured amorphous metals with under 40% of Mn, Fe and Co. It was about 10% low on average, and the root-mean-square error of the logarithm was 26% (32% among films), against 53% for one constant. By a split made afterwards, the 71 that are based on transition metals give 21% against 28%, with 83% of clearly different pairs in the right order, where our bar is 85%. All ten that measure over 300 µΩ cm came out at 0.4 to 0.7 of that. Only one of the 93 held nitrogen, and none was a boride or phosphide of an early transition metal.", "at_300_k_microohm_cm": 116.0, "at_other_broadenings_microohm_cm": {"0.05 eV": 121.0, "0.2 eV": 113.0, "0.4 eV": 118.0}, "notes_on_the_results": {"cautions": ["Among the checked alloys that were calculated at 100 to 200 µΩ cm, one constant did as well as this method (22%), so a small difference from another such alloy may not be real."]}}, "density_of_states": {"method": "Our sums over the same levels, in r²SCAN without spin, by our plane-wave PAW DFT code, each broadened by exp(−x²/s²) with s = 0.15 eV, and counting both spins.", "known_error": "It wasn't checked against measurements. A measured Sommerfeld coefficient is larger than the bare one, by the electrons' coupling to vibrations and spins.", "at_the_fermi_level_per_ev_and_atom": 0.48}, "run_times": ["r²SCAN ground state and Kubo–Greenwood sums in our DFT code (100 atoms): 341 s on 16 vCPUs (AMD EPYC)."]}